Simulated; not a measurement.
{"formula": "PbCrOsO6", "space_group": "P312", "property": "effective masses", "method": {"name": "r²SCAN without spin–orbit coupling or phonons, as the bare bands' conductivity masses, averaged over each edge's carriers at 300 K", "program": "The DFT code and BoltzTraP2 26.3.1", "known_error": "We have no test on magnets or on bands as narrow as its holes', whose masses depend strongly on the functional, and whose real carriers often hop as small polarons."}, "notes": ["A carrier's mass is the harmonic mean over directions.", "The distance to the next band is the least at one k-point, among the states within 0.1 eV of the edge.", "The moments are held in their order, which a real crystal may have lost at 300 K. Another order, even of nearly the same energy, can halve or double a heavy mass.", "The remaining notes are on the crystal's structure and ground state.", "The ground state's two gaps alone don't show whether spin–orbit coupling has inverted the bands.", "The magnetic orders were compared without spin–orbit coupling, which is strong on Os, and can change which is lowest.", "r²SCAN can choose the wrong magnetic order, or give one to a crystal that really has none."], "caution": "Some of these results are doubtful; see the notes after them.", "values": {"electron_mass_mₑ": 1.0, "electron_masses_by_direction_mₑ": {"in the ab plane": 0.76, "along c": 4.1}, "electron_density_of_states_mass_mₑ": 2.3, "effective_density_of_conduction_states_at_300_K_per_cm3": 8.9e+19, "distance_to_the_next_conduction_band_of_its_spin_eV": 0.0, "hole_mass_mₑ": 10, "hole_masses_by_direction_mₑ": {"in the ab plane": 7.5, "along c": 35}, "hole_density_of_states_mass_mₑ": 10, "effective_density_of_valence_states_at_300_K_per_cm3": 8.2e+20, "distance_to_the_next_valence_band_of_its_spin_eV": 0.1}, "structure": {"cell": {"a": 5.142, "c": 5.17}, "sites": [["Pb", "1a", 0, 0, 0], ["Cr", "1d", "1/3", "2/3", 0.5], ["Os", "1f", "2/3", "1/3", 0.5], ["O", "6l", 0.3895, 0.0042, 0.7055]], "relaxed_in": "r²SCAN", "starting_structure": "a calculated one from the Alexandria database"}, "ground_state": {"method": "r²SCAN", "program": "dft", "energy_above_hull_meV_per_atom": 53, "magnetic_order": "antiferromagnetic"}, "notes_on_the_results": {"notes": ["Spin–orbit coupling, which is left out, takes much of r²SCAN's gap, so the real masses may be far from these, and even several times lighter.", "The gap of these bands, 0.16 eV, is well under HSE06's, 0.72, but HSE06 can overstate the gaps of such compounds, so either may be the nearer.", "The real crystal may be a metal, without these band edges.", "The magnetic cell is twice as large as the crystal's primitive cell. That folds the bands, so the next band can be the same one, brought from another wavevector.", "The remaining notes are on the crystal's structure and ground state.", "Without a U, the gap in r²SCAN of a compound with moments on an open d shell can be several times too narrow."]}, "run_times": {"this_property": ["r²SCAN single point with band energies, 6 runs (18 atoms, 500 k-points, spin-polarised): from 19 s (bands at 1 k-point) to 2.2 min (bands at 320 k-points) on 16 vCPUs (Intel Xeon), summing to 7.0 min.", "BoltzTraP2, band interpolation and Boltzmann transport (18 atoms, 12 bands, 461 irreducible k-points): 9 s on 4 vCPUs (AMD EPYC).", "Together these used 1.9 vCPU-hours."]}}